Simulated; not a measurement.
{"formula": "WB", "space_group": "I4_1/amd", "property": "the elastic constants, and the bulk, shear and Young's moduli", "method": {"name": "small strains, starting from the crystal as relaxed in r²SCAN+D4", "program": "our DFT code", "run_in": "r²SCAN+D4", "as_run": ["Our DFT code strained the relaxed crystal, in r²SCAN+D4."], "in_general": "The cell is strained slightly along each independent direction, its atoms are relaxed, and the elastic constants are read from the stresses, in the ground state's own method and magnetic order. The moduli are Hill's means for a dense polycrystal at 0 K. They say how a perfect crystal gives at first, and nothing of when it yields or breaks. Our DFT code, VASP or ABINIT gives the forces and stresses, and our own scripts fit the constants to them. Outside our DFT code they also relax the atoms, and they correct VASP's stress for its cutoff."}, "notes": ["Our DFT code strained the relaxed crystal, in r²SCAN+D4."], "values": {"bulk_modulus_in_GPa": 369, "shear_modulus_in_GPa": 226, "Young's_modulus_in_GPa": 563}, "structure": {"origin_choice": 2, "cell": {"a": 3.122, "c": 16.848}, "sites": [["W", "8e", 0, 0.25, 0.0719], ["B", "8e", 0, 0.25, 0.2187]], "relaxed_in": "r²SCAN+D4", "starting_structure": "a measured one from the Crystallography Open Database"}, "notes_on_the_results": {"notes": ["Elastic constants in GPa (atoms relaxed under strains of about 2%, x along a and y in the plane of a and b): C₁₁ = 610, C₁₂ = 246, C₁₃ = 243, C₃₃ = 632, C₄₄ = 248, C₆₆ = 277.", "A polycrystal, by Hill's mean: bulk modulus 369 GPa, shear modulus 226 GPa, Young's modulus 563 GPa, Poisson's ratio 0.25.", "A scan of these strained cells with the program dftd4 found no sharp step in D4."]}, "run_times": {"this_calculation": ["Our DFT code, r²SCAN+D4 relaxation in a fixed cell for the elastic constants, 5 runs (8 atoms, 22×22×22 k-mesh): from 71 s (3 steps) to 2.9 min (5 steps) on 16 vCPUs (AMD EPYC), summing to 11 min.", "dftd4, D4 dispersion coefficients under strain (8 atoms): 1 s on 4 vCPUs (AMD EPYC).", "Together these used 2.8 vCPU-hours."]}}